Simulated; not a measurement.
{"formula": "SrZrSe3", "space_group": "Pnma", "property": "orbital make-up of the electronic states", "method": {"name": "r²SCAN+rVV10, with Löwdin's projections of the states", "program": "our DFT code", "known_error": "In our tests on 61 crystals, our DFT code and VASP agreed within 0.05 eV on a centre and 1 point on a share nine times in ten, but another choice of orbitals often changes a share by 10 to 60% of itself, and typically moves a centre by 0.1 eV, or by 0.3 for an early metal's d and 0.7 for a metal's p."}, "notes": ["Our DFT code projects the states on free atoms' orbitals, made orthogonal by Löwdin's method, and our own script averages over energy, so counts and shares are approximate.", "A shell's centre is the mean energy of the middle 80% of its filled states, over all its element's atoms, and its marks are the means around their 10% and 90% points. Its count includes its share of the bonds, so a formally empty shell has one too.", "Energies are from the valence-band top, and states are counted down to −17 eV. A shell may have gaps between its marks, so its centre is a mean and needn't be a level. Weight in a distant band can pull a mark far out, and the centre too.", "The shares of the highest filled and the lowest empty state are means over any states that are degenerate with them. Those within 0.3 eV can differ, since a flatter band nearby can outweigh that state.", "The rest of the states lies in shells that aren't named, such as most elements' outer s, or in no orbital, as between the atoms. Most metals' empty p shells aren't projected on, so their neighbours' counts and shares take in part of that weight.", "The empty d shell of Sr is projected on for the shares, and not for the counts.", "The d shell of Sr is wide enough to take in part of the neighbours' states, so its weight in the filled states can be too high.", "These states are calculated without spin–orbit coupling, which would split Se 4p."], "caution": "The crystal's structure or ground state is in some doubt; see the notes after the results.", "values": {"filled_shells": {"Zr 4d": {"electrons_per_atom": 2.6, "centre_eV": null, "lower_mark_eV": null, "upper_mark_eV": -1.6}, "Se 4p": {"electrons_per_atom": 4.9, "centre_eV": -2.6, "lower_mark_eV": -4.2, "upper_mark_eV": -1.1}}, "shares_within_0.3_eV_of_the_valence_band_top_percent": {"Se 4p": 92, "Zr 4d": 5, "Sr 4d": 1, "the rest": 2}, "shares_within_0.3_eV_of_the_conduction_band_bottom_percent": {"Zr 4d": 71, "Sr 4d": 12, "Se 4p": 11, "the rest": 7}, "shares_of_the_highest_filled_state_percent": {"Se 4p": 93, "Zr 4d": 4, "the rest": 2}, "shares_of_the_lowest_empty_state_percent": {"Zr 4d": 68, "Sr 4d": 18, "Se 4p": 8, "the rest": 6}}, "structure": {"cell": {"a": 8.955, "b": 3.968, "c": 14.495}, "sites": [["Sr", "4c", 0.0619, 0.25, 0.1782], ["Zr", "4c", 0.3293, 0.25, 0.9429], ["Se", "4c", 0.2082, 0.25, 0.7813], ["Se", "4c", 0.3398, 0.25, 0.5139], ["Se", "4c", 0.4815, 0.25, 0.108]], "relaxed_in": "r²SCAN+rVV10", "starting_structure": "a calculated one from the Materials Project"}, "ground_state": {"method": "r²SCAN+rVV10", "program": "our DFT code", "energy_above_hull_meV_per_atom": 0, "magnetic_order": "none"}, "notes_on_the_results": {"notes": ["Part of Zr 4d lies far down, among the s bands, which pull its lower mark down to −9.3 eV, and can pull its centre too, which comes out at −3.35 eV, so neither is given as a value.", "The remaining notes are on the crystal's structure and ground state.", "In r²SCAN+rVV10, a gap as narrow as this crystal's is often half the real one, or less."]}, "run_times": {"this_property": ["Our DFT code, r²SCAN+rVV10 single point with density of states, 2 runs (20 atoms, 96 k-points, 392-point k-mesh for the density of states): 65 to 79 s each on 16 vCPUs (AMD EPYC).", "Of these, the runs added for the analysis of the shells (methods run: r²SCAN+rVV10) used 21 vCPU-minutes.", "Of these, the runs added for the analysis of the band edges (methods run: r²SCAN+rVV10) used 17 vCPU-minutes.", "A calculation may also rest on runs that weren't added for it."]}}